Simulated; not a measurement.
{"formula": "SmCoSi3", "space_group": "I4mm", "property": "optical response and colour of a metal", "method": {"name": "r²SCAN", "program": "our DFT code", "known_error": "In our tests on 21 metals, its reflectance near 633 nm missed the measured one by 4 percentage points in the median, but by 19 to 28 in copper, TiN and AuAl₂, and in an earlier test by 38 in VN."}, "notes": ["The spectrum is that of independent particles, without local fields or spin–orbit coupling. The free electrons' damping isn't calculated, but taken as 0.1 eV. The transitions between bands are smeared by 0.1 eV, and their lifetimes, which would smooth peaks and dips, are left out.", "A reflectance is a flat surface's at normal incidence, and the colour is that of its mirror reflection in daylight. They and ε are means over polarisations. The film is free-standing and has that mean ε, and the sunlight is AM1.5G. The sphere is far smaller than the wavelength, and a value for a range is a mean over photon energy.", "The 4f electrons of Sm are held in the core, so every transition from or to them is missing.", "The lowest plasmon is taken as the first energy at which ε₁ rises through zero with an ε₂ under 2, or under 5 if that zero is sharp. The strongest peak of energy loss can lie far higher. Over 8 eV ε₁ often grazes zero, so the plasmon can be many eV wide, and another zero could have counted. Its energy hasn't been tested against measurement.", "The remaining notes are on the crystal's structure and ground state.", "Sm is calculated as trivalent, with its 4f electrons held in the core, so their moment and levels are left out. Its PAW file is pslibrary's, regenerated with an added f projector that was set by agreement with VASP."], "caution": "The crystal's structure or ground state is in some doubt; see the notes after the results.", "structure": {"cell": {"a": 4.082, "c": 9.529}, "sites": [["Sm", "2a", 0, 0, 0], ["Co", "2a", 0, 0, 0.343], ["Si", "2a", 0, 0, 0.5765], ["Si", "4b", 0, 0.5, 0.243]], "relaxed_in": "r²SCAN", "starting_structure": "a calculated one from the Materials Project"}, "values": {"unscreened_plasma_energy_of_free_electrons_eV": 4.05, "least_unscreened_plasma_energy_over_polarisations_eV": 3.4, "polarisation_of_plasmon_and_onset": "across c", "lowest_plasmon_eV": 17.41, "interband_onset_eV": null, "reflectance_percent": {"450 nm": 54, "550 nm": 55, "633 nm": 57, "650 nm": 58}, "permittivity_at_633_nm": {"ε1": 1.7, "ε2": 27}, "interband_ε2": {"0.5 eV": 39, "0.75 eV": 32, "1 eV": 23, "1.25 eV": 27, "1.5 eV": 35, "2 eV": 26, "3 eV": 17, "5 eV": 12}, "colour_CIELAB": {"L*": 79, "a*": 0, "b*": 1, "C*": 1}, "sunlight_absorbed_by_an_opaque_piece_percent": 43, "daylight_through_a_10_nm_film_percent": 18, "width_of_hyperbolic_range_eV": 0.0, "absorption_of_a_small_sphere_in_water_um2_per_um3": {"400 to 700 nm": 12, "700 to 1350 nm": 3.9}, "mean_interband_ε2_from_800_to_2500_nm": 30}, "ground_state": {"method": "r²SCAN", "program": "our DFT code", "energy_above_hull_meV_per_atom": 0, "magnetic_order_without_4f_moments": "none"}, "notes_on_the_results": {"notes": ["The free electrons' plasma energy is 4.05 eV (4.3 across c and 3.4 along c). The plasmon is given for light polarised across c, where the crystal conducts best. That polarisation's ε₁ first rises through zero at 0.92 eV, but with an ε₂ of 25 that is too damped to count as a plasmon. The lowest zero that is sharp, or has little loss, is the plasmon at 17.41 eV.", "Up to 8 eV, the mean ε₂ of the transitions between bands has a local peak of 35 at 1.6 eV. For light polarised across c, the ε₂ of the transitions between bands is already over 1 at 0.3 eV, the lowest energy that is looked at, so no onset is given. A clear window, in which it stays under 1 just above the plasmon, is looked for only where the plasmon lies under 5 eV.", "At 633 nm, by axis, ε is −1.8 + 29i across c and 8.6 + 22i along c. Depending on the polarisation, it reflects 61% across c and 51% along c, a contrast of 10 points.", "The absorption of a small sphere of it in water has no strong, clear peak between 0.5 and 5 eV, but rises to 43 μm² per μm³ by 5 eV. The sphere's plasmon needs ε₁ near −3.5 and a small ε₂.", "From 2.41 eV to 3.49 eV, ε₁ is negative for one polarisation and positive for another, and that is the widest of several such stretches. But to count as hyperbolic it has to be larger in size than ε₂ in both, and no such range is 0.05 eV wide. Within that stretch it comes nearest at 2.65 eV, where ε is −3.4 + 21i across c and 3.1 + 19i along c.", "The remaining notes are on the crystal's structure and ground state.", "Learned potentials relaxed some other structures of this formula and put them higher, and DFT didn't calculate them, so one may still be lower."]}, "run_times": {"this_property": ["Our DFT code, r²SCAN single point with independent-particle optics (5 atoms, 864 k-points, 35 empty bands): 2.6 min on 4 vCPUs (AMD EPYC)."]}}